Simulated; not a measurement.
{"formula": "KBiS2", "space_group": "R-3m", "property": "band gap", "method": {"name": "HSE06, without phonons or spin–orbit coupling, but for the values that name the coupling", "program": "dft", "known_error": "In our tests on 56 compounds of Tl, Pb or Bi, HSE06 without spin–orbit coupling missed the measured gap by 0.5 eV on average, and was usually too wide."}, "notes": ["HSE06's band edges were sought on its k-mesh, at points where the ground state's bands lie at or near their edges, and where its own levels pointed to a narrower gap. So a place that symmetry doesn't fix is usually taken from those bands, and is only rough.", "The change that spin–orbit coupling makes to the gap is from HSE06 made self-consistent with it.", "In our tests on 16 gaps under 4 eV, HSE06 with the coupling was 0.2 eV narrower than measured on average, and it can be 1 eV narrower in an ionic crystal.", "Coordinates of k are in the reciprocal axes of the conventional cell."], "caution": "The crystal's structure or ground state is in some doubt; see the notes after the results.", "values": {"band_gap_eV": 2.14, "gap_type": "indirect", "valence_top_at": "near k = (0.11, 0.15, 0.31)", "conduction_bottom_at": "zone-boundary point k = (0, 0, 1.5)", "least_direct_gap_eV": 2.46, "least_direct_gap_at": "zone-boundary point k = (0, 0, 1.5)", "band_gap_with_spin_orbit_eV": 1.55, "least_direct_gap_with_spin_orbit_eV": 1.85}, "measured": ["The measured optical gap is 1.55 eV, at room temperature, by diffuse reflectance, on a powder, taken here to be of the form with space group R-3m (McClain et al., Chemical Science, 2021).", "A measured optical gap includes the effect of vibrations, which usually narrow it, by as much as 1 eV in the widest gaps. The exciton's binding lowers it too, and only some calculations include that. It can lie above a calculated one where the gap is indirect or forbidden, or where it is read from a Tauc plot, which depends on the kind of transition that is assumed.", "Measured on KBiS2 (alloy, Fm-3m): band gap 1.23 eV (diffuse reflectance)."], "structure": {"cell": {"a": 4.105, "c": 22.032}, "sites": [["K", "3a", 0, 0, 0], ["Bi", "3b", 0, 0, 0.5], ["S", "6c", 0, 0, 0.2382]], "relaxed_in": "r²SCAN+rVV10", "starting_structure": "a measured one from the Crystallography Open Database"}, "ground_state": {"method": "r²SCAN+rVV10", "program": "dft", "energy_above_hull_meV_per_atom": 0, "band_gap_eV": 1.78, "band_gap_with_spin_orbit_eV": 1.23, "magnetic_order": "none"}, "notes_on_the_results": {"notes": ["The remaining notes are on the crystal's structure and ground state.", "Learned potentials relaxed some other structures of this formula and put them higher, and DFT didn't calculate them, so one may still be lower."]}, "run_times": {"this_property": ["HSE06 single point with band energies, 2 runs (4 atoms): 6 s (32 k-points, bands at 2 k-points) and 8 s (100 k-points, bands at 5 k-points) on 16 vCPUs (AMD EPYC).", "HSE06+SOC single point with band energies (4 atoms, 32 k-points, bands at 2 k-points): 29 s on 16 vCPUs (AMD EPYC).", "Together these used 11 vCPU-minutes."]}}